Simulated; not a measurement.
{"formula": "Li2EuSiO4", "space_group": "P3_121", "property": "infrared spectrum", "method": {"name": "PBEsol+U (U = 8.8 eV on Eu), from the harmonic vibrations at Γ and the Born charges", "program": "dft", "known_error": "In our tests of r²SCAN on 200 measured infrared and Raman lines of 41 crystals, half of the frequencies were within 1.6% and nine in ten within 7%, soft ones worst, but no intensity was compared with a measurement; none of those tests was on a magnet or was in PBEsol+U."}, "notes": ["By symmetry, the optical modes are 11A1, seen in Raman spectra alone; 12A2, seen in infrared spectra alone; and 23E, seen in both Raman and infrared spectra.", "Only a few kinds of bond are examined in naming a mode's motion, so it may also stretch others.", "The lines are at their harmonic, transverse frequencies. Stability away from Γ wasn't calculated. Intensities are areas, averaged over directions and for a mole of the formula as it's written. A relative one has the largest as 100, and is null where symmetry forbids the line. Brackets give the direction of the field that is absorbed. Only the main shares of the kinetic energy are given.", "The remaining notes are on the crystal's structure and ground state.", "r²SCAN can make the volume of a compound of divalent Eu 5% too small.", "r²SCAN puts europium's filled 4f states too high, so the real gap may be much wider than r²SCAN's.", "r²SCAN can choose the wrong magnetic order, or give one to a crystal that really has none."], "caution": "Some of these results are doubtful; see the notes after them.", "structure": {"cell": {"a": 5.005, "c": 12.415}, "sites": [["Li", "6c", 0.0721, 0.4071, 0.4208], ["Eu", "3a", 0.4186, 0, "1/3"], ["Si", "3b", 0.2786, 0, "5/6"], ["O", "6c", 0.035, 0.4869, 0.0601], ["O", "6c", 0.0674, 0.7596, 0.4965]], "relaxed_in": "r²SCAN", "starting_structure": "a calculated one from the Materials Project"}, "values": {"infrared_active_lines": 35, "strongest_line_cm-1": 873, "its_intensity_km_per_mol": 677, "total_intensity_km_per_mol": 4554, "highest_polar_longitudinal_frequency_cm-1": 946, "lines": [{"frequency_cm-1": 75, "symmetry": "A1", "relative_intensity": null, "raman_active": true, "kinetic_energy": "Eu 83%"}, {"frequency_cm-1": 76, "symmetry": "E (⊥ c)", "relative_intensity": 0, "raman_active": true, "kinetic_energy": "Eu 85%"}, {"frequency_cm-1": 85, "symmetry": "A2 (∥ c)", "relative_intensity": 0, "raman_active": false, "kinetic_energy": "Eu 89%"}, {"frequency_cm-1": 120, "symmetry": "E (⊥ c)", "relative_intensity": 1, "raman_active": true, "kinetic_energy": "Eu 90%"}, {"frequency_cm-1": 152, "symmetry": "E (⊥ c)", "relative_intensity": 24, "raman_active": true, "kinetic_energy": "O 42%, Eu 34%, Si 16%", "motion": "shifts SiO₄ groups"}, {"frequency_cm-1": 152, "symmetry": "A1", "relative_intensity": null, "raman_active": true, "kinetic_energy": "O 56%, Si 25%, Eu 16%", "motion": "shifts SiO₄ groups"}, {"frequency_cm-1": 160, "symmetry": "A2 (∥ c)", "relative_intensity": 2, "raman_active": false, "kinetic_energy": "O 54%, Si 25%", "motion": "shifts SiO₄ groups"}, {"frequency_cm-1": 169, "symmetry": "E (⊥ c)", "relative_intensity": 7, "raman_active": true, "kinetic_energy": "O 54%, Si 22%, Eu 21%", "motion": "shifts SiO₄ groups"}, {"frequency_cm-1": 178, "symmetry": "A2 (∥ c)", "relative_intensity": 22, "raman_active": false, "kinetic_energy": "O 46%, Eu 36%, Si 15%", "motion": "shifts SiO₄ groups"}, {"frequency_cm-1": 198, "symmetry": "E (⊥ c)", "relative_intensity": 14, "raman_active": true, "kinetic_energy": "O 86%", "motion": "turns SiO₄ groups"}, {"frequency_cm-1": 229, "symmetry": "A1", "relative_intensity": null, "raman_active": true, "kinetic_energy": "O 94%", "motion": "turns SiO₄ groups"}, {"frequency_cm-1": 230, "symmetry": "A2 (∥ c)", "relative_intensity": 3, "raman_active": false, "kinetic_energy": "O 96%", "motion": "turns SiO₄ groups"}, {"frequency_cm-1": 239, "symmetry": "E (⊥ c)", "relative_intensity": 1, "raman_active": true, "kinetic_energy": "O 53%, Si 32%", "motion": "shifts SiO₄ groups"}, {"frequency_cm-1": 265, "symmetry": "E (⊥ c)", "relative_intensity": 7, "raman_active": true, "kinetic_energy": "O 95%", "motion": "turns SiO₄ groups"}, {"frequency_cm-1": 298, "symmetry": "E (⊥ c)", "relative_intensity": 3, "raman_active": true, "kinetic_energy": "O 97%", "motion": "turns SiO₄ groups"}, {"frequency_cm-1": 338, "symmetry": "A2 (∥ c)", "relative_intensity": 0, "raman_active": false, "kinetic_energy": "O 97%", "motion": "turns SiO₄ groups"}, {"frequency_cm-1": 340, "symmetry": "A1", "relative_intensity": null, "raman_active": true, "kinetic_energy": "O 56%, Li 43%"}, {"frequency_cm-1": 357, "symmetry": "E (⊥ c)", "relative_intensity": 13, "raman_active": true, "kinetic_energy": "Li 58%, O 37%"}, {"frequency_cm-1": 365, "symmetry": "E (⊥ c)", "relative_intensity": 21, "raman_active": true, "kinetic_energy": "Li 58%, O 41%"}, {"frequency_cm-1": 374, "symmetry": "A2 (∥ c)", "relative_intensity": 2, "raman_active": false, "kinetic_energy": "Li 85%"}, {"frequency_cm-1": 378, "symmetry": "A1", "relative_intensity": null, "raman_active": true, "kinetic_energy": "O 89%", "motion": "bends SiO₄ groups"}, {"frequency_cm-1": 387, "symmetry": "E (⊥ c)", "relative_intensity": 13, "raman_active": true, "kinetic_energy": "Li 54%, O 40%"}, {"frequency_cm-1": 396, "symmetry": "E (⊥ c)", "relative_intensity": 2, "raman_active": true, "kinetic_energy": "O 67%, Li 31%", "motion": "bends SiO₄ groups"}, {"frequency_cm-1": 400, "symmetry": "A1", "relative_intensity": null, "raman_active": true, "kinetic_energy": "Li 51%, O 49%"}, {"frequency_cm-1": 418, "symmetry": "E (⊥ c)", "relative_intensity": 17, "raman_active": true, "kinetic_energy": "Li 59%, O 37%"}, {"frequency_cm-1": 422, "symmetry": "A2 (∥ c)", "relative_intensity": 60, "raman_active": false, "kinetic_energy": "Li 85%"}, {"frequency_cm-1": 423, "symmetry": "A1", "relative_intensity": null, "raman_active": true, "kinetic_energy": "Li 86%"}, {"frequency_cm-1": 447, "symmetry": "E (⊥ c)", "relative_intensity": 17, "raman_active": true, "kinetic_energy": "Li 50%, O 43%"}, {"frequency_cm-1": 462, "symmetry": "A2 (∥ c)", "relative_intensity": 5, "raman_active": false, "kinetic_energy": "O 47%, Li 33%, Si 19%", "motion": "bends SiO₄ groups"}, {"frequency_cm-1": 464, "symmetry": "E (⊥ c)", "relative_intensity": 25, "raman_active": true, "kinetic_energy": "Li 51%, O 38%"}, {"frequency_cm-1": 487, "symmetry": "A1", "relative_intensity": null, "raman_active": true, "kinetic_energy": "O 68%, Si 16%, Li 15%", "motion": "bends SiO₄ groups"}, {"frequency_cm-1": 504, "symmetry": "A2 (∥ c)", "relative_intensity": 7, "raman_active": false, "kinetic_energy": "O 57%, Si 25%, Li 19%", "motion": "bends SiO₄ groups"}, {"frequency_cm-1": 508, "symmetry": "E (⊥ c)", "relative_intensity": 0, "raman_active": true, "kinetic_energy": "Li 50%, O 32%, Si 18%"}, {"frequency_cm-1": 522, "symmetry": "E (⊥ c)", "relative_intensity": 64, "raman_active": true, "kinetic_energy": "Li 46%, O 40%"}, {"frequency_cm-1": 527, "symmetry": "A1", "relative_intensity": null, "raman_active": true, "kinetic_energy": "Li 81%"}, {"frequency_cm-1": 530, "symmetry": "E (⊥ c)", "relative_intensity": 14, "raman_active": true, "kinetic_energy": "Li 46%, O 42%"}, {"frequency_cm-1": 544, "symmetry": "A2 (∥ c)", "relative_intensity": 21, "raman_active": false, "kinetic_energy": "Li 56%, O 33%"}, {"frequency_cm-1": 573, "symmetry": "E (⊥ c)", "relative_intensity": 0, "raman_active": true, "kinetic_energy": "Li 49%, O 48%"}, {"frequency_cm-1": 791, "symmetry": "A1", "relative_intensity": null, "raman_active": true, "kinetic_energy": "O 99%", "motion": "stretches Si–O symmetrically"}, {"frequency_cm-1": 795, "symmetry": "E (⊥ c)", "relative_intensity": 7, "raman_active": true, "kinetic_energy": "O 96%", "motion": "stretches Si–O symmetrically"}, {"frequency_cm-1": 833, "symmetry": "A2 (∥ c)", "relative_intensity": 28, "raman_active": false, "kinetic_energy": "O 58%, Si 42%", "motion": "stretches Si–O antisymmetrically"}, {"frequency_cm-1": 841, "symmetry": "E (⊥ c)", "relative_intensity": 99, "raman_active": true, "kinetic_energy": "O 58%, Si 42%", "motion": "stretches Si–O antisymmetrically"}, {"frequency_cm-1": 866, "symmetry": "A1", "relative_intensity": null, "raman_active": true, "kinetic_energy": "O 58%, Si 42%", "motion": "stretches Si–O antisymmetrically"}, {"frequency_cm-1": 871, "symmetry": "A2 (∥ c)", "relative_intensity": 76, "raman_active": false, "kinetic_energy": "O 55%, Si 45%", "motion": "stretches Si–O antisymmetrically"}, {"frequency_cm-1": 873, "symmetry": "E (⊥ c)", "relative_intensity": 100, "raman_active": true, "kinetic_energy": "O 59%, Si 41%", "motion": "stretches Si–O antisymmetrically"}, {"frequency_cm-1": 936, "symmetry": "E (⊥ c)", "relative_intensity": 0, "raman_active": true, "kinetic_energy": "O 54%, Si 44%", "motion": "stretches Si–O antisymmetrically"}]}, "ground_state": {"method": "r²SCAN", "program": "dft", "energy_above_hull_meV_per_atom": 0, "magnetic_order": "ferromagnetic"}, "notes_on_the_results": {"notes": ["In r²SCAN the gap is under 0.3 eV, so the crystal was relaxed again in PBEsol+U, with a U of 8.8 eV on Eu. These results are for that crystal, and the structure that is given is the one from which it began. The new cell is 0.2% larger, and its gap on the k-mesh is 3.48 eV.", "The second strongest line, at 841 cm⁻¹, is 99% as strong as the strongest, so a small error could make them change places.", "The Born charges, as means over directions and each element's atoms, are 1.02 for Li, 2.56 for Eu, 2.87 for Si and −1.87 for O. A line's dipole needn't follow from the mean Born charges, since their principal values run from −2.41 to −1.35 for O."]}, "run_times": {"this_property": ["PBEsol+U single point, 2 runs (24 atoms, spin-polarised): 31 s (50 k-points) and 61 s (144 k-points) on 4 vCPUs (Intel Xeon).", "PBEsol+U relaxation (24 atoms, 50 k-points, spin-polarised, 5 steps): 21 s on 16 vCPUs (Intel Xeon).", "PBEsol+U single point with band energies, 2 runs (24 atoms, 144 k-points, spin-polarised): 30 s (bands at 30 k-points) and 37 s (bands at 51 k-points) on 16 vCPUs (Intel Xeon).", "PBEsol+U DFPT Γ-point phonons, permittivity and Born charges with their ground state (24 atoms, 50 k-points, further k-points of its own for the field's response, spin-polarised): 2.3 min on 16 vCPUs (Intel Xeon).", "Together these used 67 vCPU-minutes."]}}